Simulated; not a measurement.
{"formula": "Na2Ag3Cl8", "space_group": "C2/m", "property": "relaxed structure and formation energy", "method": {"name": "r²SCAN+rVV10", "program": "dft"}, "notes": ["A learned potential took the relaxation's first steps, and DFT finished it. No distortion of lower symmetry was looked for, except any that an order of spins or orbitals brings, so the crystal may be unstable against one.", "The hull is built from a list of measured and predicted phases of these elements, in the same method. Most of those were relaxed by a learned potential and then loosely by DFT, which in a few left the potential's cell as it was.", "In our tests the cohesive energies of 22 transition metals missed by 0.4 eV per atom on average, and a compound carries its elements' errors in proportion.", "The states at the Fermi level are averaged over about 0.1 eV.", "A label such as Ag1 counts that element's sites, in the structure's order.", "The formation energy is relative to bcc Na, fcc Ag and Cl₂ molecules.", "Our list of phases has no other structure of this formula, so none was compared.", "Without a U, r²SCAN+rVV10 can turn an insulating oxide or halide with moments into a metal.", "r²SCAN+rVV10 can give a metal moments that are too large, or that the real one lacks, and can choose the wrong order."], "caution": "Some of these results are doubtful; see the notes after them.", "values": {"formation_energy_eV_per_atom": -1.021, "energy_above_hull_meV_per_atom": 39, "cohesive_energy_eV_per_atom": 2.73, "band_gap_eV": 0.0, "states_at_fermi_level_per_eV_per_atom": 0.47, "unenhanced_sommerfeld_coefficient_mJ_per_K2_per_mol_of_atoms": 1.1, "density_g_per_cm3": 3.37, "volume_Å3_per_atom": 24.77, "magnetic_order": "antiferromagnetic", "kind_of_order_is_decided_in_this_method": false, "net_moment_μB_per_formula_unit": 0.0, "dimensions_of_bonding": 3, "is_polar": false, "nearest_neighbours_Å": {"Ag–Cl": 2.41, "Na–Cl": 2.79}, "neighbours": {"Na": "6 Cl at 2.79 to 2.88 Å [NaCl₆ trigonal prism]", "Ag1": "6 Cl (4 at 2.41 and 2 at 3.07 Å) [AgCl₆ octahedron, uneven bonds]", "Ag2": "6 Cl (2 at 2.48, 2 at 2.50 and 2 at 2.95 Å) [AgCl₆ octahedron, uneven bonds, angles 87 to 95°]", "Cl1": "3 Ag (2 at 2.50 and 1 at 3.07 Å, the nearest two 93° apart) and 1 Na at 2.88 Å", "Cl2": "2 Ag at 2.48 Å (91° apart) and 1 Na at 2.82 Å", "Cl3": "2 Ag at 2.41 and 2.95 Å and 2 Na at 2.79 and 2.83 Å"}, "shortest_distances_of_other_pairs_Å": {"Ag–Ag": 3.55, "Na–Ag": 3.98}, "lowest_mixture_of_other_formulas": [{"formula": "NaAgCl3", "space_group": "P2_1/c", "share_of_atoms": 0.769, "formation_energy_eV_per_atom": -1.205, "structure_is_by_analogy": true}, {"formula": "Ag3Cl5", "space_group": "C2/m", "share_of_atoms": 0.205, "formation_energy_eV_per_atom": -0.621, "structure_is_by_analogy": true}, {"formula": "Cl2", "space_group": "Cmce", "share_of_atoms": 0.026, "formation_energy_eV_per_atom": -0.207, "structure_is_from": "the Materials Project"}], "energy_above_that_mixture_meV_per_atom": 39}, "structure": {"cell": {"a": 13.396, "b": 7.166, "c": 6.941, "beta": 104.85}, "sites": [["Na", "4i", 0.2623, 0, 0.8308], ["Ag", "2a", 0, 0, 0], ["Ag", "4h", 0, 0.2527, 0.5], ["Cl", "4i", 0.1182, 0, 0.4425], ["Cl", "4i", 0.3782, 0, 0.5434], ["Cl", "8j", 0.1124, 0.2368, 0.9245]], "relaxed_in": "r²SCAN+rVV10", "before_relaxation": {"source": "a calculated one from the Alexandria database", "space_group": "C2/m", "cell": {"a": 13.314, "b": 7.318, "c": 7.443, "beta": 104.9}, "sites": [["Na", "4i", 0.2682, 0, 0.8316], ["Ag", "2a", 0, 0, 0], ["Ag", "4h", 0, 0.2536, 0.5], ["Cl", "4i", 0.1222, 0, 0.4638], ["Cl", "4i", 0.3741, 0, 0.5294], ["Cl", "8j", 0.1121, 0.2322, 0.9246]]}}, "notes_on_the_results": {"notes": ["Through its 6 Cl, Na shares edges with 2 Na and 3 Ag, and corners with 7 Ag. Through its 6 Cl, Ag1 shares edges with 2 Na and 4 Ag, and corners with 6 Na. Through its 6 Cl, Ag2 shares edges with 2 Na and 4 Ag, and corners with 4 Na.", "The magnetic order is undecided, since the lowest states are too close to rank with confidence."], "on_the_method": {"known_error": "On compounds with a large volume per atom in our tests, it missed measured formation enthalpies by 0.06 eV per atom and volumes by 1.7% on average. Its competing phases and elements may have used any of our builds. Put on one zero, their energies agreed within 0.13 meV per atom in nine of ten, but about one magnetic run in fifty ended in another state."}}, "run_times": {"relaxation_and_ground_state": ["The learned potential PET-MAD, first guess at the structure, which DFT may not use (13 atoms): 17 s on 4 vCPUs (AMD EPYC).", "r²SCAN+rVV10 single point, 2 runs (13 atoms): 14 s (84 k-points, light settings) and 22 s (30 k-points, spin-polarised) on 4 vCPUs (Intel Xeon).", "r²SCAN+rVV10 single point, 26 runs (spin-polarised): from 6 s to 36 s (both of those: 13 atoms, 96 k-points, light settings) on 16 vCPUs, summing to 6.8 min.", "r²SCAN+rVV10 relaxation (13 atoms, 135 k-points, spin-polarised, 7 steps): 22 s on 16 vCPUs (AMD EPYC).", "r²SCAN+rVV10 single point with band energies (26 atoms, 150 k-points, bands at 124 k-points, spin-polarised): 54 s on 16 vCPUs (AMD EPYC).", "Together these used 2.2 vCPU-hours."]}}